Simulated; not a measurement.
{"formula": "Na2AuSb", "space_group": "Cmcm", "property": "point defect", "of": {"defect": "Sb vacancy"}, "method": {"name": "DD-RSH-CAM supercell at one k-point, with the atoms held where r²SCAN+rVV10 left them after a search in PBEsol, and corrected for its size", "program": "VASP 6.6.1, with our DFT code for the band gap and the permittivities, and pydefect 0.10.1 for the correction", "known_error": "Seven anion vacancies' levels were 0.2 eV from measured ones on average."}, "notes": ["Charges from +3 to −3 were calculated, in a supercell of 48 atoms whose images lie 10.9 Å apart. There, at one mean-value k-point, away from Γ, VASP relaxed 16 defect structures with PBEsol, and then, with r²SCAN+rVV10, the best at each charge that the defect held. A relaxation stops, often at its first step in the second functional, once it is predicted to gain under 4 meV more in the first or 8 meV in the second, and that gain is counted. One that runs out of steps may have up to 50 meV left. The size correction (after Kumagai and Oba) uses a static permittivity of 11 to 29 by axis.", "A shallow level's depth isn't the hybrid's own, since the model takes its mass and permittivity from the study in r²SCAN.", "The remaining notes are on the crystal's structure and ground state.", "Without spin–orbit coupling, a narrow gap in r²SCAN+rVV10 of a compound of Sb, Te, Hg or Tl can be too wide as well as too narrow.", "With spin–orbit coupling a gap in r²SCAN+rVV10 is usually too narrow, so it needn't be nearer the real one than the gap without."], "values": {"host_band_gap_eV": 0.8, "stable_charges": [1, 0], "transition_levels": [{"charges": "+1/0", "above_valence_band_eV": 0.8, "below_conduction_band_eV": 0.0, "kind": "shallow donor"}]}, "structure": {"cell": {"a": 9.181, "b": 7.519, "c": 5.82}, "sites": [["Na", "8g", 0.1784, 0.3365, 0.25], ["Au", "4a", 0, 0, 0], ["Sb", "4c", 0, 0.7019, 0.25]], "relaxed_in": "r²SCAN+rVV10", "starting_structure": "a measured one from the Crystallography Open Database"}, "ground_state": {"method": "r²SCAN+rVV10", "program": "our DFT code", "energy_above_hull_meV_per_atom": 0, "magnetic_order": "none"}, "notes_on_the_results": {"notes": ["VASP then ran DD-RSH-CAM on two of the defect's structures and on the perfect cell, with the atoms held. Those are the states that were stable in r²SCAN or might become so, and the hybrid hasn't tested any other charge. The valence-band top is the perfect cell's highest level, moved by r²SCAN's step from its k-point to the true top, and the gap of 0.8 eV is DD-RSH-CAM's by our DFT code. These values leave out spin–orbit coupling, which narrows the ground state's gap by 0.15 eV. DD-RSH-CAM's share of exact exchange falls from 100% at short range to 7% at long range, which is the inverse of the crystal's electronic permittivity, and is half way between at 0.4 Å. Where a band edge is made of d levels whose shell isn't full, DD-RSH-CAM's gap can be far too wide: by 1 to 3 eV in the monoxides from MnO to NiO (Liu et al., 2020, J. Phys.: Condens. Matter 32, 015502). In our tests it is 0.7 eV too wide in TiO₂, whose shell is empty, and in LiCoO₂, whose cobalt has no moment, it is 6.5 eV where HSE06 gives 4.2.", "As the Fermi level rises through the gap, the defect's charge goes from +1 to 0. (+1/0) is shallow: no deeper state of its electron was found, and a hydrogen-like model with a calculated band mass of 0.25 free-electron masses binds it by under 0.01 eV. No negative state was found to be stable in the gap.", "Counting from the valence-band top, the study from r²SCAN+rVV10's energies, in HSE06's gap of 0.7 eV, has (+1/0) shallow, under 0.01 eV from the conduction-band bottom by a hydrogen-like model.", "At a charge of +1, its 2 nearest Au (at first 2.67 Å away) move about 0.15 Å inwards, and its 4 nearest Na (at first 3.12 to 3.20 Å away) move by up to 0.1 Å outwards and 0.2 Å inwards."]}, "run_times": {"this_property": ["Our DFT code, r²SCAN DFPT permittivity and Born charges with their ground state (8 atoms, 192 k-points, 1,200-point k-mesh for the density and further k-points of its own for the field's response): 89 s on 16 vCPUs (AMD EPYC).", "Our DFT code, RPA@r²SCAN dielectric matrix at one q-point with its ground state (8 atoms, 2 k-points, 838 empty bands, 150 eV screening cutoff): 18 s on 16 vCPUs (Intel Xeon).", "Our DFT code, DD-RSH-CAM single point (8 atoms, 105 k-points): 1.7 min on 16 vCPUs (Intel Xeon).", "Our DFT code, DD-RSH-CAM's screened stand-in single point with band energies (8 atoms, 105 k-points, bands at 7 k-points): 2.1 min on 16 vCPUs (AMD EPYC).", "Our DFT code, r²SCAN single point, 2 runs (8 atoms): 9 s (48 k-points) and 17 s (192 k-points) on 4 vCPUs (Intel Xeon).", "Our DFT code, r²SCAN single point with band energies, 2 runs (8 atoms, 120 k-points): 19 s (bands at 64 k-points) and 23 s (bands at 118 k-points) on 4 vCPUs (AMD EPYC).", "Our DFT code, HSE06 single point with band energies (8 atoms, 105 k-points, bands at 7 k-points): 1.9 min on 16 vCPUs (AMD EPYC).", "Our DFT code, r²SCAN single point with band energies (8 atoms, 108 k-points, bands at 4 k-points): 11 s on 4 vCPUs (AMD EPYC).", "Our DFT code, r²SCAN DFPT Γ-point phonons, permittivity and Born charges with their ground state (8 atoms, 192 k-points, 1,200-point k-mesh for the density and further k-points of its own for the field's response): 1.8 min on 16 vCPUs (AMD EPYC).", "pydefect, finite-size charge corrections, 20 runs: 2 to 4 s each on 4 vCPUs, summing to 42 s.", "Its runs, timed or not, include those on the perfect crystal, and the semilocal search for the defect's structures."]}}